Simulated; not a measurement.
{"formula": "La3Pd2Au", "space_group": "R-3c", "property": "Bader charges", "method": {"name": "r²SCAN, with Bader's analysis of the density", "program": "our DFT code", "known_error": "In our tests on over 100 crystals, our DFT code's and VASP's mean charges of an element differed by 0.01 e in the median, and by about 0.3 e at most, in perchlorates, where our DFT code's match a calculation with all the electrons."}, "notes": ["A Bader charge is not an oxidation state: in a salt it's usually smaller, and in an alloy it also counts how the atoms share the space.", "Our own script averages the atoms' charges, and gives any maximum of the density on a bond between two like atoms of a non-metal or metalloid to those atoms.", "Electrons between the atoms, as in an electride, count as an atom's unless the density has a maximum there.", "The values leave out spin–orbit coupling."], "structure": {"cell": {"a": 7.707, "c": 19.823}, "sites": [["La", "18e", 0.2986, 0, 0.25], ["Pd", "12c", 0, 0, 0.1468], ["Au", "6b", 0, 0, 0]], "relaxed_in": "r²SCAN", "starting_structure": "a calculated one from the Alexandria database"}, "values": {"mean_charges_e": {"La": 1.44, "Pd": -1.48, "Au": -1.35}, "mean_basin_volumes_Å3": {"La": 24.8, "Pd": 31.1, "Au": 33.2}}, "ground_state": {"method": "r²SCAN", "program": "our DFT code", "energy_above_hull_meV_per_atom": 102, "magnetic_order": "none"}, "run_times": {"this_property": ["Our DFT code, r²SCAN single point with Bader charges (12 atoms, 320 k-points): 96 s on 4 vCPUs (Intel Xeon)."]}}